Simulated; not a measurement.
{"material": "amorphous SiO₂/largely crystalline HfO₂ with an oxide layer of 75% Ac and 25% Mg", "family": "dipole layers between amorphous silica and largely crystalline hafnia", "design": {"dopant": "Mg", "codopant": "Ac", "share": 75}, "added_cations_1e14_per_cm2": {"Ac": 5.44, "Mg": 1.81}, "method": "Learned potentials made this structure. NEP89 quenched the two films, and PET-MAD relaxed them, and then, with every mass set to 25 u, melted the middle of the stack at 5000 K, held it at 3200 K for 4.5 ps, cooled it to 1400 K in 9 ps and then to 100 K, and relaxed it. r²SCAN at 500 eV (PAW, Γ point, dipole correction) then relaxed it for up to 12 steps, towards 0.12 eV/Å. Atoms tagged 0 stayed where the potentials put them, and those tagged 2 moved as one body. The undoped stacks' and crystalline oxides' values were calculated beforehand in the DFT code, with the same PAW files. A threshold shift is the vacuum step of a blank, which is the same stack with a layer of HfO₂, less this stack's.", "check_against_measurements": "This method missed its check: for six elements, differences between mean shifts were 0.32 V off, where 0.25 was allowed and predicting no change gives 0.44. That supports a large change's direction, and not its size. The other quantities are unchecked. No measured shift was compared for Ac.", "limits": "There is no silicon channel, gate metal or fixed charge, and the layer was put at the interface by hand. The potentials have no explicit long-range electrostatics. PET-MAD's energies favour large dipoles more than r²SCAN's do, so it probably exaggerates differences between layers. The slab's free faces can set its gap. The melt's height is fixed by an assumed volume for each oxide, which the added thickness mostly repeats.", "note": "This is one small glass. Its step scatters from glass to glass by 0.6 to 1.2 V, depending on the layer, so only the mean of many is a prediction. A state's shares are as the DFT code divides it among the atoms, and another division would give other shares.", "zero_of_the_shifts": "The blank only adds HfO₂ to HfO₂, which should shift nothing, yet its vacuum step lies 0.26 ± 0.05 V from that of the stack with no layer, for an unknown cause. So the zero of these shifts is unsure by about that much, and those from the blank were mostly more negative than the measured ones.", "threshold_shift_of_all_cells_V": {"mean": -0.437, "standard_error": 0.076, "cells": 127, "mean_from_the_stack_with_no_layer": -0.168}, "r2SCAN": {"vacuum_step_hafnia_less_silica_eV": -0.842, "slab_gap_eV": 3.964, "highest_filled_state_shares": {"O": 0.91, "Si": 0.01, "Hf": 0.0, "Ac": 0.05, "Mg": 0.02}, "lowest_empty_state_shares": {"O": 0.52, "Si": 0.0, "Hf": 0.4, "Ac": 0.07, "Mg": 0.01}, "threshold_shift_V": -0.51, "largest_force_left_eV_per_angstrom": 1.046, "dopants": {"Ac": {"effective_coordination_number": 4.87, "oxygen_bond_angstrom": 2.497, "share_of_its_oxygens_on_Si": 0.24, "share_of_its_oxygens_on_Hf": 0.8}, "Mg": {"effective_coordination_number": 3.85, "oxygen_bond_angstrom": 2.037, "share_of_its_oxygens_on_Si": 0.12, "share_of_its_oxygens_on_Hf": 0.62}}, "Si_O_Si_bridges": 44, "oxygens_on_one_Si": 9, "O_O_bonds": 0}, "structure_from_the_learned_potentials": {"cell_angstrom": [10.5, 10.5, 29.0], "elements": "O O O O Si O O Si O Si O Si O O O O O Si Si O O Si Si Si O Si O O O Si O O O Si Si O O O Si O Si O O Si O Si O O Si O O O O O Si O O O O O O Si O Si Si O O O Si O O Si O O Hf O O O O O Hf O Hf Hf O O O Hf Hf O Hf Hf O O Hf Hf O O O O O O O O O Hf O O Hf Hf O O O O O O O Hf O O O Hf Hf Hf O Hf Hf O O O Hf O O O Hf O O O Hf O Hf O Hf O O Ac Ac O O O O Mg O O O O Ac Ac O Ac Mg Ac O", "tags": "1110101011001110101010100111111101010000011100000000000110011100111100011122121222121121222221111111221212212122121121211121112222122112211121221111111111111111111", "positions_angstrom": [[2.77, 5.242, 11.426], [7.934, 8.241, 9.649], [1.529, 0.172, 11.94], [5.884, 2.443, 5.386], [2.206, 1.516, 11.148], [0.564, 1.267, 5.301], [8.78, 1.546, 12.466], [8.22, 1.629, 8.186], [8.869, 5.916, 9.088], [3.964, 5.085, 10.318], [4.979, 0.571, 7.151], [3.121, 4.092, 7.568], [7.276, 10.293, 11.127], [0.69, 9.239, 9.826], [1.248, 8.23, 12.419], [8.508, 2.124, 5.146], [9.518, 9.302, 11.761], [9.2, 8.319, 5.763], [1.432, 8.136, 8.909], [8.0, 7.351, 5.157], [5.492, 1.068, 9.586], [5.835, 0.018, 8.404], [8.048, 8.856, 11.176], [1.862, 1.843, 8.663], [3.276, 1.653, 5.517], [4.377, 7.746, 8.926], [8.336, 1.881, 9.79], [3.228, 4.985, 8.89], [0.814, 6.729, 9.374], [1.398, 4.353, 11.755], [9.574, 6.481, 11.551], [0.736, 4.97, 13.089], [7.012, 6.582, 7.434], [10.124, 5.911, 10.133], [3.934, 6.487, 6.055], [2.972, 8.299, 9.502], [9.583, 1.3, 7.382], [5.411, 6.386, 5.361], [4.66, 1.943, 6.335], [0.157, 7.94, 5.114], [6.974, 6.236, 5.833], [3.836, 1.275, 11.744], [3.151, 2.037, 9.691], [7.724, 1.375, 11.24], [1.915, 0.639, 7.571], [9.534, 1.0, 5.779], [1.792, 3.168, 7.7], [2.84, 7.321, 5.196], [8.152, 7.243, 8.394], [7.395, 0.229, 7.998], [2.162, 9.77, 5.31], [4.149, 7.168, 7.497], [7.429, 4.682, 5.514], [3.195, 5.057, 6.28], [1.643, 8.293, 5.693], [6.163, 6.946, 17.161], [4.782, 6.577, 10.044], [9.048, 9.944, 5.512], [7.467, 2.858, 7.428], [7.15, 7.934, 12.154], [4.842, 3.764, 10.586], [6.523, 5.438, 16.604], [4.41, 3.12, 7.425], [1.981, 0.748, 5.926], [4.912, 2.077, 10.748], [0.928, 1.528, 9.938], [5.418, 8.996, 8.884], [1.792, 2.829, 12.049], [7.337, 3.072, 5.82], [9.196, 7.953, 7.366], [1.437, 8.235, 7.29], [0.624, 9.4, 11.45], [7.494, 8.6, 20.217], [3.164, 7.423, 17.07], [2.238, 0.579, 23.458], [0.485, 6.977, 23.883], [1.017, 7.197, 15.272], [2.241, 9.825, 21.874], [9.487, 9.272, 17.811], [5.738, 9.833, 21.871], [9.237, 0.58, 23.456], [5.738, 7.306, 22.072], [9.268, 9.584, 19.754], [5.738, 0.582, 23.455], [4.59, 9.633, 16.123], [3.439, 1.642, 15.487], [5.738, 2.056, 22.065], [9.198, 2.304, 19.519], [7.489, 8.419, 22.354], [7.488, 4.537, 23.828], [5.737, 5.832, 23.459], [0.489, 3.165, 22.356], [3.989, 4.536, 23.831], [3.067, 4.128, 17.417], [2.125, 3.008, 15.912], [0.183, 6.819, 13.434], [7.921, 0.678, 19.916], [0.462, 4.574, 16.282], [0.226, 2.072, 15.51], [1.819, 9.939, 17.57], [0.488, 4.535, 23.828], [9.238, 7.301, 22.062], [0.406, 8.394, 20.204], [7.491, 6.979, 23.881], [8.141, 5.417, 16.447], [7.489, 3.169, 22.354], [2.238, 7.298, 22.068], [6.477, 9.662, 17.874], [3.987, 8.417, 22.358], [0.21, 0.551, 17.253], [7.488, 9.787, 23.829], [0.486, 9.784, 23.825], [9.149, 4.118, 18.517], [2.238, 2.048, 22.067], [1.421, 2.277, 17.81], [4.237, 9.149, 19.476], [3.986, 6.978, 23.886], [9.259, 3.669, 16.551], [9.239, 2.051, 22.067], [2.79, 4.822, 15.072], [0.39, 3.33, 20.248], [2.114, 3.688, 19.134], [3.987, 3.168, 22.356], [9.038, 1.212, 14.414], [6.052, 4.283, 17.691], [6.142, 10.238, 19.742], [2.237, 5.828, 23.46], [5.737, 4.584, 21.873], [3.987, 1.728, 23.882], [3.989, 9.786, 23.832], [4.796, 8.385, 17.608], [7.487, 1.73, 23.88], [9.235, 9.828, 21.871], [5.541, 1.55, 18.812], [5.711, 3.394, 19.42], [9.239, 4.578, 21.87], [0.488, 1.726, 23.886], [0.03, 0.654, 19.424], [1.979, 5.892, 16.611], [5.903, 5.236, 15.131], [9.238, 5.831, 23.454], [5.264, 5.999, 12.595], [0.489, 8.414, 22.354], [2.24, 4.577, 21.875], [3.774, 7.767, 14.077], [9.906, 5.889, 19.814], [8.26, 8.488, 15.975], [1.437, 5.565, 18.732], [0.337, 4.489, 10.513], [7.488, 0.093, 14.997], [8.864, 6.948, 14.155], [2.073, 9.539, 19.548], [8.969, 1.8, 17.544], [3.854, 3.366, 20.148], [10.159, 10.132, 15.362], [8.095, 2.849, 15.071], [4.747, 8.238, 12.144], [2.361, 9.343, 15.196], [7.478, 3.232, 20.27], [7.407, 5.436, 12.971], [4.23, 5.821, 14.25], [5.705, 1.231, 16.261], [6.364, 2.187, 11.635]]}, "structure_after_r2SCAN": {"cell_angstrom": [10.5, 10.5, 29.0], "elements": "O O O O Si O O Si O Si O Si O O O O O Si Si O O Si Si Si O Si O O O Si O O O Si Si O O O Si O Si O O Si O Si O O Si O O O O O Si O O O O O O Si O Si Si O O O Si O O Si O O Hf O O O O O Hf O Hf Hf O O O Hf Hf O Hf Hf O O Hf Hf O O O O O O O O O Hf O O Hf Hf O O O O O O O Hf O O O Hf Hf Hf O Hf Hf O O O Hf O O O Hf O O O Hf O Hf O Hf O O Ac Ac O O O O Mg O O O O Ac Ac O Ac Mg Ac O", "tags": "1110101011001110101010100111111101010000011100000000000110011100111100011122121222121121222221111111221212212122121121211121112222122112211121221111111111111111111", "positions_angstrom": [[2.717, 5.246, 11.385], [7.936, 8.276, 9.637], [1.583, 0.153, 11.888], [5.884, 2.443, 5.386], [2.183, 1.539, 11.126], [0.564, 1.267, 5.301], [8.819, 1.943, 12.255], [8.22, 1.629, 8.186], [8.876, 5.952, 9.131], [3.932, 5.153, 10.316], [4.979, 0.571, 7.151], [3.121, 4.092, 7.568], [7.372, 10.479, 10.96], [0.707, 9.235, 9.785], [1.244, 8.231, 12.38], [8.508, 2.124, 5.146], [9.547, 9.469, 11.695], [9.2, 8.319, 5.763], [1.46, 8.112, 8.906], [8.0, 7.351, 5.157], [5.445, 1.06, 9.577], [5.835, 0.018, 8.404], [8.096, 9.031, 11.103], [1.862, 1.843, 8.663], [3.276, 1.653, 5.517], [4.404, 7.724, 8.919], [8.326, 2.062, 9.718], [3.203, 4.984, 8.881], [0.845, 6.704, 9.346], [1.375, 4.356, 11.766], [9.684, 6.569, 11.591], [0.797, 4.9, 13.169], [7.012, 6.582, 7.434], [10.146, 5.952, 10.182], [3.934, 6.487, 6.055], [3.005, 8.309, 9.493], [9.583, 1.3, 7.382], [5.411, 6.386, 5.361], [4.66, 1.943, 6.335], [0.157, 7.94, 5.114], [6.974, 6.236, 5.833], [3.834, 1.283, 11.73], [3.15, 2.042, 9.694], [7.726, 1.563, 11.148], [1.915, 0.639, 7.571], [9.534, 1.0, 5.779], [1.792, 3.168, 7.7], [2.84, 7.321, 5.196], [8.152, 7.243, 8.394], [7.395, 0.229, 7.998], [2.162, 9.77, 5.31], [4.149, 7.168, 7.497], [7.429, 4.682, 5.514], [3.195, 5.057, 6.28], [1.643, 8.293, 5.693], [5.928, 8.314, 16.718], [4.845, 6.539, 9.944], [9.048, 9.944, 5.512], [7.467, 2.858, 7.428], [7.152, 8.307, 12.183], [4.805, 3.813, 10.587], [6.239, 6.744, 16.474], [4.41, 3.12, 7.425], [1.981, 0.748, 5.926], [4.868, 2.133, 10.702], [0.918, 1.531, 9.92], [5.431, 8.998, 8.866], [1.778, 2.821, 12.028], [7.337, 3.072, 5.82], [9.196, 7.953, 7.366], [1.437, 8.235, 7.29], [0.642, 9.37, 11.411], [7.165, 9.743, 19.791], [2.903, 8.572, 16.771], [1.899, 1.767, 23.018], [0.147, 8.166, 23.442], [0.485, 8.415, 15.213], [1.903, 11.014, 21.434], [9.166, 10.348, 17.358], [5.4, 11.021, 21.43], [8.898, 1.768, 23.016], [5.4, 8.494, 21.631], [8.906, 10.725, 19.271], [5.399, 1.771, 23.015], [4.154, 10.916, 15.77], [3.237, 3.188, 15.051], [5.399, 3.244, 21.625], [8.88, 3.411, 19.085], [7.151, 9.608, 21.914], [7.15, 5.725, 23.387], [5.399, 7.02, 23.019], [0.151, 4.353, 21.916], [3.651, 5.725, 23.391], [2.599, 5.453, 16.972], [1.726, 4.312, 15.381], [0.293, 6.878, 13.625], [7.59, 1.849, 19.538], [0.045, 5.823, 15.64], [-0.116, 3.207, 15.232], [1.54, 11.092, 17.188], [0.15, 5.723, 23.387], [8.9, 8.489, 21.621], [0.049, 9.567, 19.781], [7.153, 8.168, 23.441], [7.854, 6.67, 16.431], [7.15, 4.358, 21.913], [1.9, 8.486, 21.628], [6.065, 10.976, 17.528], [3.648, 9.606, 21.918], [-0.023, 1.696, 16.866], [7.15, 10.976, 23.389], [0.148, 10.973, 23.385], [8.986, 5.162, 18.075], [1.9, 3.236, 21.626], [1.113, 3.494, 17.368], [3.893, 10.364, 19.121], [3.648, 8.166, 23.446], [8.93, 4.806, 16.122], [8.901, 3.239, 21.627], [2.219, 6.374, 14.652], [0.075, 4.393, 19.851], [1.702, 4.873, 18.726], [3.649, 4.357, 21.916], [8.802, 2.19, 14.206], [5.666, 5.846, 17.702], [5.765, 11.54, 19.341], [1.899, 7.017, 23.02], [5.399, 5.772, 21.432], [3.649, 2.916, 23.442], [3.651, 10.975, 23.391], [4.502, 9.675, 17.204], [7.149, 2.918, 23.44], [8.897, 11.017, 21.431], [5.251, 2.863, 18.457], [5.362, 4.678, 19.186], [8.901, 5.766, 21.43], [0.15, 2.915, 23.445], [-0.31, 1.793, 18.972], [1.559, 7.189, 16.496], [5.613, 6.242, 15.117], [8.899, 7.019, 23.014], [4.977, 6.628, 12.519], [0.151, 9.603, 21.913], [1.902, 5.765, 21.435], [3.851, 8.87, 13.885], [9.188, 7.104, 19.302], [8.428, 9.275, 15.348], [0.852, 6.74, 18.388], [0.302, 4.49, 10.535], [7.308, 1.05, 14.71], [8.912, 7.172, 14.016], [1.777, 10.638, 19.122], [8.614, 2.91, 17.089], [3.447, 4.554, 19.748], [10.045, 11.223, 14.962], [7.796, 3.99, 14.587], [4.737, 8.907, 11.855], [2.076, 10.293, 14.702], [7.218, 4.485, 19.855], [7.156, 5.904, 12.928], [4.019, 6.895, 14.176], [5.46, 2.367, 15.853], [6.308, 2.227, 11.583]]}, "run_times": ["melt and quench of 2 cells with the learned potential PET-MAD, 64 runs (163 atoms): 2,132 to 4,833 s each on 4 vCPUs (AMD EPYC, Intel Xeon).", "r²SCAN relaxation, 127 runs (163 atoms): 269 to 2,180 s each on 16 vCPUs (AMD EPYC, Intel Xeon).", "HSE06 single point, 4 runs (163 atoms): 701 to 1,604 s each on 16 vCPUs (AMD EPYC, Intel Xeon)."]}